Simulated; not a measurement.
{"formula": "FrBi(SO4)2", "space_group": "R-3", "property": "relaxed structure and formation energy", "method": {"name": "r²SCAN", "program": "dft", "known_error": "On oxides and halides in our tests, it missed measured formation enthalpies by 0.07 eV per atom and volumes by 1% on average."}, "notes": ["A learned potential took the relaxation's first steps, and DFT finished it. No distortion of lower symmetry was looked for, except any that an order of spins or orbitals brings, so the crystal may be unstable against one.", "The values with spin–orbit coupling rest on a further run, with no atom moved. All the others leave it out. In our tests on four compounds of Pb, formation energies lay 0.12 eV per atom below measured enthalpies on average without the coupling, and 0.03 below with it.", "The hull is built from a list of measured and predicted phases of these elements, in the same method. Most of those were relaxed by a learned potential and then loosely by DFT, which in a few left the potential's cell as it was.", "A label such as O1 counts that element's sites, in the structure's order.", "Our list of phases has no other structure of this formula, so none was compared.", "Nearly all the compounds of Fr from which the hull is built are copies of like elements' compounds, so a missing competing phase is likelier than usual.", "Francium has no stable isotope, so this crystal is radioactive.", "With spin–orbit coupling a gap in r²SCAN is usually too narrow, so it needn't be nearer the real one than the gap without."], "structure": {"cell": {"a": 5.191, "c": 27.11}, "sites": [["Fr", "3a", 0, 0, 0], ["Bi", "3b", 0, 0, 0.5], ["S", "6c", 0, 0, 0.2371], ["O", "6c", 0, 0, 0.2906], ["O", "18f", 0.003, 0.2715, 0.218]], "relaxed_in": "r²SCAN", "before_relaxation": {"source": "a guess, made by putting other elements into another crystal's structure, with its cell estimated from like compounds, by learned potentials and a fit to DFT's volumes", "space_group": "R-3", "cell": {"a": 5.183, "c": 26.737}, "sites": [["Fr", "3a", 0, 0, 0], ["Bi", "3b", 0, 0, 0.5], ["S", "6c", 0, 0, 0.2393], ["O", "6c", 0, 0, 0.2939], ["O", "18f", 0.0012, 0.2727, 0.2198]]}}, "values": {"formation_energy_eV_per_atom": -1.647, "energy_above_hull_meV_per_atom": 0, "band_gap_eV": 5.0, "gap_is_direct": false, "least_direct_gap_eV": 5.06, "density_g_per_cm3": 4.91, "volume_Å3_per_atom": 17.57, "magnetic_order": "none", "formation_energy_with_spin_orbit_eV_per_atom": -1.598, "band_gap_with_spin_orbit_eV": 3.74, "least_direct_gap_with_spin_orbit_eV": 3.79, "dimensions_of_bonding": 3, "is_polar": false, "nearest_neighbours_Å": {"S–O": 1.45, "Bi–O": 2.36, "Fr–O": 3.21}, "neighbours": {"Fr": "12 O (6 at 3.21 and 6 at 3.67 Å)", "Bi": "6 O at 2.36 Å [BiO₆ octahedron]", "S": "4 O (1 at 1.45 and 3 at 1.49 Å)", "O1": "1 S at 1.45 Å and 3 Fr at 3.21 Å", "O2": "1 S at 1.49 Å, 1 Bi at 2.36 Å (S–O–Bi 133°) and 1 Fr at 3.67 Å"}, "shortest_distances_of_other_pairs_Å": {"Fr–S": 3.97}, "lowest_mixture_of_other_formulas": [{"formula": "Bi2(SO4)3", "space_group": "C2/c", "share_of_atoms": 0.708, "formation_energy_eV_per_atom": -1.469, "structure_is_from": "the Materials Project"}, {"formula": "Fr2SO4", "space_group": "Pnma", "share_of_atoms": 0.292, "formation_energy_eV_per_atom": -1.989, "structure_is_by_analogy": true}], "energy_above_that_mixture_meV_per_atom": -26}, "notes_on_the_results": {"notes": ["Through its 6 O, Bi shares corners with 6 S. Through its 4 O, S shares corners with 3 Bi. That count leaves out Fr.", "The formation energy is relative to bcc Fr (a calculated form, as the solid has never been made), rhombohedral Bi, orthorhombic S₈ and O₂ molecules.", "The relaxed crystal is itself among the listed phases, one built by analogy with a form of CsBiS₂O₈.", "No moments survive from a start with parallel spins.", "The band gap is indirect, from a point near k = (0.05, 0.25, 0.4) to the zone-boundary point k = (0, 0, 1.5). The least direct gap lies at the zone-boundary point k = (0, 0, 1.5). Here k is in the reciprocal axes of the conventional cell.", "Without spin–orbit coupling, a wide gap in r²SCAN of an oxide of Bi is typically within about 10% of the measured edge of absorption."]}, "run_times": {"relaxation_and_ground_state": ["The learned potential PET-MAD, first guess at the structure, which DFT may not use (12 atoms): 14 s on 4 vCPUs (AMD EPYC).", "r²SCAN single point, 3 runs (12 atoms): from 11 s (32 k-points) to 39 s (196 k-points) on 4 vCPUs (Intel Xeon), summing to 78 s.", "r²SCAN relaxation (12 atoms, 49 k-points, 8 steps): 90 s on 4 vCPUs (Intel Xeon).", "r²SCAN single point with band energies, 3 runs (12 atoms, 49 k-points): from 14 s (bands at 18 k-points) to 22 s (bands at 15 k-points) on 4 vCPUs (Intel Xeon), summing to 56 s.", "r²SCAN+SOC single point with band energies, 2 runs (12 atoms, 32 k-points): 30 s (bands at 9 k-points) and 3.8 min (with a search for the band edges over many further k-points) on 16 vCPUs (Intel Xeon).", "Together these used 84 vCPU-minutes."]}}